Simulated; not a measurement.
{"formula": "MgRuSn", "space_group": "Fdd2", "property": "optical response and colour of a metal", "method": {"name": "r²SCAN", "program": "dft", "known_error": "In our tests on 21 metals, its reflectance near 633 nm missed the measured one by 4 percentage points in the median, but by 19 to 28 in copper, TiN and AuAl₂, and in an earlier test by 38 in VN."}, "notes": ["The spectrum is that of independent particles, without local fields or spin–orbit coupling. The free electrons' damping isn't calculated, but taken as 0.1 eV. The transitions between bands are smeared by 0.1 eV, and their lifetimes, which would smooth peaks and dips, are left out.", "A reflectance is a flat surface's at normal incidence, and the colour is that of its mirror reflection in daylight. They and ε are means over polarisations. The film is free-standing and has that mean ε, and the sunlight is AM1.5G. The sphere is far smaller than the wavelength, and a value for a range is a mean over photon energy."], "caution": "Some of these results are doubtful; see the notes after them.", "structure": {"cell": {"a": 5.022, "b": 9.463, "c": 8.58}, "sites": [["Mg", "8a", 0, 0, 0], ["Ru", "8a", 0, 0, 0.3232], ["Sn", "8a", 0, 0, 0.655]], "relaxed_in": "r²SCAN", "starting_structure": "a calculated one from the Alexandria database"}, "values": {"unscreened_plasma_energy_of_free_electrons_eV": null, "polarisation_of_plasmon_and_onset": "none, as they are those of the mean ε", "lowest_plasmon_eV": null, "interband_onset_eV": 0.79, "reflectance_percent": {"450 nm": 50, "550 nm": 48, "633 nm": 49, "650 nm": 49}, "permittivity_at_633_nm": {"ε1": 11, "ε2": 21}, "interband_ε2": {"0.5 eV": 0.0, "0.75 eV": 0.36, "1 eV": 16, "1.25 eV": 40, "1.5 eV": 31, "2 eV": 21, "3 eV": 15, "5 eV": 12}, "colour_CIELAB": {"L*": 75, "a*": 1, "b*": -1, "C*": 1}, "sunlight_absorbed_by_an_opaque_piece_percent": 48, "daylight_through_a_10_nm_film_percent": 22, "width_of_hyperbolic_range_eV": 0.0, "absorption_of_a_small_sphere_in_water_um2_per_um3": {"400 to 700 nm": 11, "700 to 1350 nm": 3.0}, "mean_interband_ε2_from_800_to_2500_nm": 19}, "ground_state": {"method": "r²SCAN", "program": "dft", "energy_above_hull_meV_per_atom": 41, "magnetic_order": "none"}, "notes_on_the_results": {"notes": ["In this method it is a semimetal, whose few free carriers depend on how the Fermi level is smeared. Their plasma energy comes out about 0.3 eV (0.4 along a, 0.3 along b and 0.3 along c), which is too rough to count as a value, and the plasmon gets none either.", "Up to 8 eV, the mean ε₂ of the transitions between bands has local peaks of 40 at 1.3 eV and 17 at 3.8 eV. It first reaches 1 at 0.79 eV.", "At 633 nm, depending on the polarisation, it reflects 52% along a, 46% along b and 49% along c, a contrast of 6 points.", "The absorption of a small sphere of it in water has no strong, clear peak between 0.5 and 5 eV, but rises to 42 μm² per μm³ by 5 eV. The sphere's plasmon needs ε₁ near −3.5 and a small ε₂.", "From 4.24 eV to 4.51 eV, ε₁ is negative for one polarisation and positive for another, and that is the widest of several such stretches. But to count as hyperbolic it has to be larger in size than ε₂ in both, and no such range is 0.05 eV wide. Within that stretch it comes nearest at 4.33 eV, where ε is 1.5 + 14i along a, −2.1 + 18i along b and −0.32 + 17i along c.", "The remaining notes are on the crystal's structure and ground state.", "The crystal lies 41 meV per atom above another structure of this formula, one from OQMD in space group P4/nmm.", "The ground state's bands, in r²SCAN, touch or overlap only slightly, and that functional can close a real gap."]}, "run_times": {"this_property": ["r²SCAN single point with independent-particle optics (6 atoms, 9×9×9 k-mesh, 81 bands, k·p interpolation between the k-points): 2.0 min on 4 vCPUs (Intel Xeon)."]}}